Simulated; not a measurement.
{"formula": "CsPdTe", "space_group": "C2/m", "property": "phonon spectrum", "method": {"name": "harmonic phonons by finite displacements in r²SCAN+rVV10", "program": "The DFT code for the forces and phonopy 4.13 for the interpolation, with our own scripts for the force constants and sums", "known_error": "In our tests on crystals that r²SCAN makes metals without moments, the entropy at 298 K was typically 2% from the measured one and at worst 13% too low (13 crystals), the highest optical frequency at Γ, without any longitudinal shift, typically 4% and at worst 14% (14), and the zone's boundary wasn't tested."}, "notes": ["The force constants are from frozen waves at 6 distinct wavevectors, on a superlattice that is at least 9 Å across. The softest waves were calculated again with more k-points.", "The electrons are smeared by 0.15 eV, which weakens any anomaly that comes from the Fermi surface.", "On a superlattice under 10 Å across the displacements may be off by 5% or more, since it has few of the long waves on which they rest.", "The sums over the modes are given whether or not the crystal survives to each temperature, and leave out anharmonicity, thermal expansion and the electrons' part.", "The k-points can move a metal's low modes far: in our tests a denser mesh raised one by half in one metal, and made a large imaginary one real in another.", "An instability that the Fermi surface causes between the calculated wavevectors could be missed, as could a weak one to a uniform strain.", "The Debye temperature is that of a Debye spectrum with the same mean frequency, and can lie far from the usual one, which rests on the sound waves.", "Wavevectors q are in the reciprocal axes of the conventional cell.", "The values leave out spin–orbit coupling."], "caution": "Some of these results are doubtful; see the notes after them.", "structure": {"cell": {"a": 14.124, "b": 4.632, "c": 6.77, "beta": 107.48}, "sites": [["Cs", "4i", 0.1046, 1, 0.2935], ["Pd", "4i", 0.2085, 1, 0.8954], ["Te", "4i", 0.3731, 1, 0.2206]], "relaxed_in": "r²SCAN+rVV10", "starting_structure": "a calculated one from the Open Quantum Materials Database"}, "values": {"has_imaginary_modes": false, "highest_frequency_cm-1": 233, "optical_frequencies_at_gamma_cm-1": [35, 38, 48, 51, 60, 62, 70, 78, 81, 98, 128, 165, 174, 202, 233], "frequencies_at_zone_boundary_cm-1": {"q = (1, 0, 1/2)": [14, 26, 34, 38, 47, 48, 54, 58, 64, 65, 73, 74, 98, 124, 163, 174, 202, 233], "q = (0, 0, 1/2)": [18, 30, 35, 40, 40, 41, 50, 56, 63, 68, 73, 80, 99, 130, 162, 174, 203, 233], "q = (1, 0, 0)": [21, 30, 36, 36, 38, 43, 54, 55, 60, 66, 76, 82, 99, 129, 162, 174, 203, 233], "q = (1/2, 1/2, 1/2)": [28, 35, 45, 46, 55, 57, 58, 61, 73, 73, 80, 81, 107, 107, 162, 162, 203, 204], "q = (1/2, 1/2, 0)": [28, 36, 43, 49, 51, 54, 59, 59, 74, 76, 83, 83, 106, 107, 162, 162, 203, 204]}, "dispersion_cm-1": {"(ζ, 0, 0)": {"ζ = 0": [0, 0, 0, 35, 38, 48, 51, 60, 62, 70, 78, 81, 98, 128, 165, 174, 203, 233], "ζ = 1/4*": [7, 9, 14, 36, 38, 48, 51, 58, 64, 69, 77, 81, 98, 128, 164, 174, 203, 233], "ζ = 1/2*": [13, 18, 26, 37, 38, 45, 51, 56, 65, 67, 77, 82, 98, 128, 163, 174, 203, 233], "ζ = 3/4*": [18, 25, 34, 36, 40, 41, 52, 56, 62, 66, 76, 82, 99, 129, 162, 174, 203, 233], "ζ = 1": [21, 30, 36, 36, 38, 43, 54, 55, 60, 66, 76, 82, 99, 129, 162, 174, 203, 233]}, "(0, ζ, 0)": {"ζ = 0": [0, 0, 0, 35, 38, 48, 51, 60, 62, 70, 78, 81, 98, 128, 165, 174, 203, 233], "ζ = 1/4*": [9, 29, 40, 43, 46, 46, 53, 65, 65, 75, 79, 79, 103, 129, 141, 175, 207, 219], "ζ = 1/2*": [27, 38, 43, 48, 50, 54, 59, 60, 73, 77, 82, 83, 106, 107, 162, 162, 203, 204], "ζ = 3/4*": [29, 34, 37, 43, 53, 54, 56, 58, 62, 71, 78, 81, 102, 129, 140, 175, 206, 219], "ζ = 1": [21, 30, 36, 36, 38, 43, 54, 55, 60, 66, 76, 82, 99, 129, 162, 174, 203, 233]}, "(0, 0, ζ)": {"ζ = 0": [0, 0, 0, 35, 38, 48, 51, 60, 62, 70, 78, 81, 98, 128, 165, 174, 203, 233], "ζ = 1/8*": [6, 9, 14, 35, 38, 47, 50, 60, 64, 69, 77, 81, 98, 128, 164, 174, 203, 233], "ζ = 1/4*": [12, 17, 27, 37, 38, 45, 49, 60, 66, 67, 75, 81, 98, 129, 163, 174, 203, 233], "ζ = 3/8*": [16, 25, 37, 38, 40, 41, 48, 59, 64, 68, 74, 80, 99, 130, 162, 174, 203, 233], "ζ = 1/2": [18, 30, 35, 40, 40, 41, 50, 56, 63, 68, 73, 80, 99, 130, 162, 174, 203, 233]}}, "density_of_states": {"bin_width_cm-1": 20, "percent_of_modes": [2, 15, 24, 21, 5, 6, 5, 3, 6, 0, 9, 3]}, "mean_frequency_cm-1": 90, "mean_frequency_by_element_cm-1": {"Cs": 53, "Pd": 120, "Te": 97}, "debye_temperature_of_the_mean_frequency_K": 172, "widest_gap_cm-1": 27, "branch_groups": [{"branches": 12, "range_cm-1": [0, 84], "kinetic_energy_percent": {"Cs": 50, "Te": 27, "Pd": 24}}, {"branches": 4, "range_cm-1": [98, 175], "kinetic_energy_percent": {"Te": 55, "Pd": 44}}, {"branches": 2, "range_cm-1": [202, 233], "kinetic_energy_percent": {"Pd": 70, "Te": 30}}], "zero_point_energy_meV_per_atom": 16.7, "vibrational_free_energy_meV_per_atom": {"50 K": 14, "100 K": 4, "200 K": -32, "298 K": -79, "600 K": -269, "1000 K": -581}, "vibrational_entropy_J_per_K_mol_atoms": {"50 K": 12.9, "100 K": 25.8, "200 K": 41.5, "298 K": 51.1, "600 K": 68.4, "1000 K": 81.1}, "isochoric_heat_capacity_J_per_K_mol_atoms": {"50 K": 15.6, "100 K": 21.1, "200 K": 23.8, "298 K": 24.4, "600 K": 24.8, "1000 K": 24.9}, "isochoric_specific_heat_at_298_K_J_per_g_K": 0.2, "mean_on_site_force_constant_N_per_m": {"Cs": 24, "Pd": 116, "Te": 97}, "rms_displacement_along_one_axis_at_298_K_Å": null, "rms_displacement_along_one_axis_at_0_K_Å": null, "rms_displacement_by_axis_at_298_K_Å": null}, "ground_state": {"method": "r²SCAN+rVV10", "program": "dft", "energy_above_hull_meV_per_atom": 16, "magnetic_order": "none"}, "notes_on_the_results": {"notes": ["The zone's boundary is listed only where a wave doubles the cell. The softest mode there has 36% of its kinetic energy on Te, 33% on Cs and 31% on Pd, and moves the atoms mostly along b.", "Every element moves unusually far, at least in one direction, so the interpolation may have made a sound branch too soft. So the displacements are unsettled and may be far off, and the sums at 50 to 200 K are less sure than the rest.", "The dispersion's lines are in the reciprocal axes of the conventional cell, and run from Γ up to the wave that doubles the primitive cell. A point with * is interpolated, which is least sure for the lowest branches, and can make a real mode imaginary. On a superlattice under 10 Å across, a low mode with * can be off by half or more, as one was in our test of HfVGe. Here the interpolation may well make the lowest modes too soft.", "The remaining notes are on the crystal's structure and ground state.", "The crystal's relaxation began in space group P-1 with 6 atoms in the primitive cell, and ended within 0.03 Å of the higher symmetry of space group C2/m."]}, "run_times": {"this_property": ["r²SCAN+rVV10 single point, 76 runs: from 13 s (6 atoms, 512 k-points) to 3.9 min (12 atoms, 640 k-points) on 16 vCPUs (Intel Xeon), summing to 1.9 h.", "phonopy, phonon spectrum and thermal properties from given force constants (6 atoms): 2 s on 4 vCPUs (Intel Xeon).", "phonopy, phonon density of states from given force constants (6 atoms): 1 s on 4 vCPUs (Intel Xeon).", "phonopy, phonon dispersion from given force constants (6 atoms): 1 s on 4 vCPUs (Intel Xeon).", "Together these used 30 vCPU-hours."]}}